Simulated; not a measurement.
{"formula": "LaTc3O12", "space_group": "R3c", "property": "band gap", "method": {"name": "HSE06, without phonons or spin–orbit coupling, but for the values that name the coupling", "program": "dft"}, "structure": {"cell": {"a": 8.827, "c": 27.96}, "sites": [["La", "6a", 0, 0, 0], ["Tc", "18b", 0.0085, 0.3644, 0.2728], ["O", "18b", 0.008, 0.4703, 0.3245], ["O", "18b", 0.0745, 0.2288, 0.5595], ["O", "18b", 0.0808, 0.5278, 0.9482], ["O", "18b", 0.1078, 0.2287, 0.9307]], "relaxed_in": "r²SCAN", "starting_structure": "a calculated one from the Alexandria database"}, "values": {"band_gap_eV": 4.89, "gap_type": "direct", "valence_top_at": "Γ", "conduction_bottom_at": "Γ", "least_direct_gap_eV": 4.89, "band_gap_with_spin_orbit_eV": 4.88}, "ground_state": {"method": "r²SCAN", "program": "dft", "energy_above_hull_meV_per_atom": 0, "band_gap_eV": 3.85, "magnetic_order": "none"}, "notes_on_the_results": {"notes": ["The gap with spin–orbit coupling is HSE06's, less the 0.01 eV that the coupling takes from the gap in r²SCAN on this structure."], "on_the_method": {"known_error": "In our tests on 35 oxides of early transition metals to which it gave over 4 eV, HSE06's gap was always wider than the measured one, mostly an edge of absorption, by 1.0 eV on average."}}, "run_times": {"this_property": ["HSE06 single point with band energies (32 atoms, 16 k-points, bands at 2 k-points): 64 s on 16 vCPUs (Intel Xeon).", "r²SCAN+SOC single point with band energies (32 atoms, 16 k-points, with a search for the band edges over many further k-points): 2.5 min on 16 vCPUs (Intel Xeon).", "Together these used 57 vCPU-minutes.", "Of these, the runs added for a study of the band edges with spin–orbit coupling (methods run: r²SCAN+SOC) used 40 vCPU-minutes.", "A calculation may also rest on runs that weren't added for it."]}}